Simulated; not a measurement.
{"formula": "TaPd4Cu", "space_group": "C2/m", "property": "relaxed structure and formation energy", "method": {"name": "r²SCAN", "program": "dft", "known_error": "On alloys and other crystals with few anions or none in our tests, it missed measured formation enthalpies by 0.05 eV per atom and volumes by 1.5% on average. Its competing phases and elements may have used any of our builds. Put on one zero, their energies agreed within 0.13 meV per atom in nine of ten, but about one magnetic run in fifty ended in another state."}, "notes": ["A learned potential took the relaxation's first steps, and DFT finished it. No distortion of lower symmetry was looked for, except any that an order of spins or orbitals brings, so the crystal may be unstable against one.", "The values with spin–orbit coupling rest on a further run, with no atom moved. All the others leave it out.", "The hull is built from a list of measured and predicted phases of these elements, in the same method. Most of those were relaxed by a learned potential and then loosely by DFT, which in a few left the potential's cell as it was.", "In our tests the cohesive energies of 22 transition metals missed by 0.4 eV per atom on average, and a compound carries its elements' errors in proportion.", "The states at the Fermi level are averaged over about 0.1 eV.", "A label such as Pd1 counts that element's sites, in the structure's order.", "The formation energy is relative to bcc Ta, fcc Pd (ferromagnetic in r²SCAN, unlike the real metal; the moments lower that metal by about 10 meV per Pd atom) and fcc Cu.", "Our list of phases has no other structure of this formula, so none was compared."], "values": {"formation_energy_eV_per_atom": -0.345, "energy_above_hull_meV_per_atom": 26, "cohesive_energy_eV_per_atom": 5.05, "band_gap_eV": 0.0, "states_at_fermi_level_per_eV_per_atom": 0.41, "unenhanced_sommerfeld_coefficient_mJ_per_K2_per_mol_of_atoms": 0.97, "density_g_per_cm3": 12.6, "volume_Å3_per_atom": 14.73, "magnetic_order": "none", "formation_energy_with_spin_orbit_eV_per_atom": -0.345, "band_gap_with_spin_orbit_eV": 0.0, "states_at_fermi_level_with_spin_orbit_per_eV_per_atom": 0.42, "dimensions_of_bonding": 3, "is_polar": false, "nearest_neighbours_Å": {"Ta–Pd": 2.65, "Pd–Cu": 2.66}, "neighbours": {"Ta": "10 Pd (4 at 2.65, 4 at 2.71 and 2 at 2.94 Å) and 2 Cu at 2.81 Å [cuboctahedron]", "Pd1": "2 Cu at 2.67 Å, 3 Ta (2 at 2.71 and 1 at 2.94 Å) and 7 Pd at 2.74 to 2.85 Å [cuboctahedron]", "Pd2": "2 Ta at 2.65 Å, 3 Cu (2 at 2.66 and 1 at 3.01 Å) and 7 Pd at 2.74 to 2.85 Å [cuboctahedron]", "Cu": "10 Pd (4 at 2.66, 4 at 2.67 and 2 at 3.01 Å) and 2 Ta at 2.81 Å [cuboctahedron]"}, "shortest_distances_of_other_pairs_Å": {"Ta–Ta": 3.63, "Cu–Cu": 3.63}, "lowest_mixture_of_other_formulas": [{"formula": "TaPd5Cu2", "space_group": "I4/mmm", "share_of_atoms": 0.667, "formation_energy_eV_per_atom": -0.316, "structure_is_by_analogy": true}, {"formula": "TaPd3", "space_group": "I4/mmm", "share_of_atoms": 0.333, "formation_energy_eV_per_atom": -0.481, "structure_is_from": "the Materials Project"}], "energy_above_that_mixture_meV_per_atom": 26}, "structure": {"cell": {"a": 9.18, "b": 3.625, "c": 5.613, "beta": 108.93}, "sites": [["Ta", "2a", 0, 0, 0], ["Pd", "4i", 0.3382, 0, 0.1721], ["Pd", "4i", 0.3462, 0, 0.6691], ["Cu", "2c", 0, 0, 0.5]], "relaxed_in": "r²SCAN", "before_relaxation": {"source": "a calculated one from the Alexandria database", "space_group": "C2/m", "cell": {"a": 9.262, "b": 3.675, "c": 5.669, "beta": 108.99}, "sites": [["Ta", "2a", 0, 0, 0], ["Pd", "4i", 0.3379, 0, 0.1714], ["Pd", "4i", 0.3463, 0, 0.6695], ["Cu", "2c", 0, 0, 0.5]]}}, "notes_on_the_results": {"notes": ["No lower state came from starting with parallel or opposed spins."]}, "run_times": {"relaxation_and_ground_state": ["The learned potential PET-MAD, first guess at the structure, which DFT may not use (6 atoms): 11 s on 4 vCPUs (AMD EPYC).", "r²SCAN single point, 7 runs (6 atoms): from 10 s (108 k-points, spin-polarised) to 22 s (972 k-points) on 4 vCPUs (AMD EPYC), summing to 96 s.", "r²SCAN single point, 4 runs (12 atoms, spin-polarised, light settings): from 10 s to 15 s (both of those: 200 k-points) on 16 vCPUs (AMD EPYC), summing to 48 s.", "r²SCAN relaxation (6 atoms, 480 k-points, 5 steps): 10 s on 16 vCPUs (AMD EPYC).", "r²SCAN single point with band energies (6 atoms, 525 k-points, bands at 596 k-points): 12 s on 16 vCPUs (AMD EPYC).", "r²SCAN single point with density of states (6 atoms, 240 k-points, 1,920-point k-mesh for the density of states): 7 s on 16 vCPUs (AMD EPYC).", "r²SCAN+SOC single point with density of states (6 atoms, 240 k-points, 1,920-point k-mesh for the density of states): 30 s on 16 vCPUs (AMD EPYC).", "Together these used 36 vCPU-minutes."]}}